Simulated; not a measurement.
{"formula": "BaLaMnNbO6", "space_group": "P1", "property": "lattice thermal conductivity", "of": {"temperature_K": 300}, "method": {"name": "the phonons' Boltzmann equation with three-phonon, four-phonon and isotope scattering but none by spins, and wave-like tunnelling between branches, on forces from r²SCAN+U", "program": "The DFT code, phono3py 4.13 and FourPhonon 1.3, with our own scripts for the force constants", "known_error": "In our test of r²SCAN near 300 K on 7 crystals with such strongly damped phonons, it was typically a factor of 1.4 from the measured value, and mostly too low. None of those was a metal or a magnet, or held hydrogen."}, "notes": ["The crystal is taken as perfectly ordered, and any mixing of its elements on one kind of site, as in a solid solution, would usually lower the conductivity, and greatly if their masses differ widely.", "The conductivity is a mean over directions, for the perfect lattice as it is at 0 K, whether or not that survives to this temperature.", "The force constants were fitted to the forces in 142 randomly displaced supercells, with Born charges found by perturbation theory with PBEsol+U, on the crystal as relaxed in that, with a U of 3.9 eV on Mn.", "The forces are those of the antiferromagnetic state that was calculated, at 0 K. Heat that the spins carry is left out, and so is their scattering of phonons. That scattering would lower the lattice's part, above all where the spins are disordered. In our test at 300 K, MnF₂, MnO and MnTe, and NiO and Fe₂O₃ with a U, came out at 0.7 to 1.4 times their measured conductivities, but Cr₂O₃ at 3.4 times.", "The strongest bonds set the cubic forces' share, which says little of a loosely held atom.", "The carriers' medians are weighted by the heat that each mode carries, and that of the free path needn't be the product of the other two. These medians follow whichever modes still carry the heat, so more scattering can raise them.", "Branches are counted from the lowest at each wavevector.", "The phonons' mesh has 729 wavevectors, and a listed mode's share of the heat is that of all its equivalent wavevectors together. The modes nearest Γ also stand for the longer waves that the mesh misses, so their shares, and those of the lowest frequencies, depend on the mesh.", "Tunnelling between branches is in the conductivity, and is left out of the shares of the heat and of the medians.", "An element's sites are numbered in the order in which the structure lists them.", "The heat capacity and the diffusivity too are the vibrations' alone.", "Wavevectors q are in the reciprocal axes of the conventional cell.", "The remaining notes are on the crystal's structure and ground state.", "In our tests on oxides of divalent Mn or Ni, the gap in r²SCAN with a U was mostly too narrow, by up to 1.8 eV.", "r²SCAN+U can choose the wrong magnetic order, or give one to a crystal that really has none."], "caution": "Some of these results are doubtful; see the notes after them.", "values": {"conductivity_W_per_m_K": 2.7, "conductivity_by_axis_W_per_m_K": {"a": 2.9, "b": 2.5, "c": 2.5}, "principal_conductivities_W_per_m_K": [2.3, 2.6, 3.0], "isotopically_pure_conductivity_W_per_m_K": 2.7, "conductivity_in_100_nm_grains_W_per_m_K": 1.9, "conductivity_by_axis_within_one_100_nm_grain_W_per_m_K": {"a": 2.1, "b": 1.8, "c": 1.8}, "frequency_below_which_heat_is_carried_in_100_nm_grains_cm-1": {"50%": 59, "90%": 217}, "percent_of_heat_by_the_lowest_three_branches_in_100_nm_grains": 73, "lattice_thermal_diffusivity_mm2_per_s": 1.1, "isochoric_heat_capacity_MJ_per_m3_K": 2.5, "heat_carriers": {"median_free_path_nm": 32, "median_speed_km_per_s": 2.9, "median_lifetime_ps": 9.9, "percent_of_heat_capacity_that_carries_half_the_heat": 0.3}, "frequency_below_which_heat_is_carried_cm-1": {"50%": 49, "90%": 176}, "percent_of_heat_by_frequency_cm-1": {"0 to 50": 53, "50 to 100": 29, "100 to 150": 4, "150 to 200": 6, "200 to 250": 2, "250 to 300": 1, "over 300": 4}, "percent_of_heat_by_branch": {"1": 17, "2": 29, "3": 36, "4": 1, "5": 1, "6": 2, "7 to 30": 15}, "modes_that_carry_the_most_heat": [{"branch": 3, "at": "q = (1/9, 0, −1/9)", "equivalent_wavevectors": 2, "frequency_cm-1": 49, "speed_km_per_s": 6.0, "lifetime_ps": 26, "percent_of_heat": 6.3}, {"branch": 3, "at": "q = (0, 1/9, 0)", "equivalent_wavevectors": 2, "frequency_cm-1": 47, "speed_km_per_s": 5.7, "lifetime_ps": 20, "percent_of_heat": 4.6}, {"branch": 3, "at": "q = (1/9, −1/9, 0)", "equivalent_wavevectors": 2, "frequency_cm-1": 46, "speed_km_per_s": 5.7, "lifetime_ps": 20, "percent_of_heat": 4.4}, {"branch": 3, "at": "q = (0, 0, 1/9)", "equivalent_wavevectors": 2, "frequency_cm-1": 45, "speed_km_per_s": 5.5, "lifetime_ps": 20, "percent_of_heat": 4.0}, {"branch": 3, "at": "q = (1/9, 0, 0)", "equivalent_wavevectors": 2, "frequency_cm-1": 53, "speed_km_per_s": 5.6, "lifetime_ps": 15, "percent_of_heat": 3.0}, {"branch": 2, "at": "q = (0, 1/9, −1/9)", "equivalent_wavevectors": 2, "frequency_cm-1": 32, "speed_km_per_s": 3.4, "lifetime_ps": 41, "percent_of_heat": 3.0}, {"branch": 2, "at": "q = (−1/9, 1/9, 1/9)", "equivalent_wavevectors": 2, "frequency_cm-1": 30, "speed_km_per_s": 3.1, "lifetime_ps": 37, "percent_of_heat": 2.2}, {"branch": 3, "at": "q = (−1/9, 1/9, 1/9)", "equivalent_wavevectors": 2, "frequency_cm-1": 50, "speed_km_per_s": 5.2, "lifetime_ps": 11, "percent_of_heat": 1.8}], "heat_capacity_weighted_anharmonic_linewidth_percent_of_frequency": 4.6, "cubic_forces_at_classical_thermal_displacements_percent_of_harmonic": 15, "four_phonon_percent_of_heat_carrying_phonons_scattering": 6, "tunnelling_percent_of_conductivity": 16}, "structure": {"cell": {"a": 5.767, "b": 5.76, "c": 5.759, "alpha": 90.42, "beta": 119.45, "gamma": 119.49}, "sites": [["Ba", "1a", 0, 0, 0], ["La", "1a", 0.0035, 0.5163, 0.4869], ["Mn", "1a", 0.5026, 0.2529, 0.75], ["Nb", "1a", 0.5025, 0.7498, 0.2528], ["O", "1a", 0.0226, 0.5321, 0.0577], ["O", "1a", 0.4651, 0.5467, 0.5311], ["O", "1a", 0.4629, 0.9168, 0.95], ["O", "1a", 0.4957, 0.4598, 0.0626], ["O", "1a", 0.5923, 0.0866, 0.4827], ["O", "1a", 0.984, 0.9446, 0.4821]], "relaxed_in": "r²SCAN+U (U = 1.7 eV on Mn)", "starting_structure": "a calculated one from the Alexandria database"}, "ground_state": {"method": "r²SCAN+U", "program": "dft", "energy_above_hull_meV_per_atom": 21, "magnetic_order": "antiferromagnetic"}, "notes_on_the_results": {"notes": ["The direction of the lowest principal value lies 41° from the normal to a and b.", "The conductivity would be 6% higher without four-phonon scattering, and 1% lower in the relaxation-time approximation.", "Our own correction for the longest sound waves, which phono3py's mesh samples poorly, gives 17% of the conductivity.", "The grains' walls are taken to scatter every phonon. The conductivity in grains includes 0.43 W/(m K) of tunnelling, which was calculated again with the walls' scattering added to the modes' widths. The values by axis within one grain include tunnelling.", "Tunnelling isn't calculated again for the mean values without four-phonon scattering and with one isotope of each element, but is held at 0.43 W/(m K).", "By the fitted force constants, the lowest optical mode at Γ is 107 cm⁻¹, with 60% of its kinetic energy on O (15% on O1 and 14% on O6), 29% on La and 10% on Ba; and the lowest mode of the waves that double the cell, at q = (1/2, 1/2, 1/2), is 43 cm⁻¹, with 58% of its kinetic energy on La and 30% on O. A mode can be low because its atoms are heavy, so these shares needn't show which atom is held most loosely.", "At 300 K its phonons are strongly damped. Heat then also shifts their frequencies, which is left out, and can change the value by a third or more.", "A separate calculation of its harmonic spectrum, by frozen waves, found no imaginary mode at its own wavevectors.", "The remaining notes are on the crystal's structure and ground state.", "In rougher runs, whose k-points may differ, another magnetic order lies only 1.7 meV per Mn above the one that is given, and has a gap in r²SCAN+U that is about 0.4 eV narrower."]}, "run_times": {"this_property": ["Drawing of randomly displaced supercells: 5 s on 4 vCPUs (AMD EPYC).", "r²SCAN+U single point, 146 runs (spin-polarised): from 12 s (60 atoms, 6 k-points) to 1.7 min (100 atoms, 6 k-points) on 16 vCPUs, summing to 85 min.", "PBEsol+U single point (20 atoms, 32 k-points, spin-polarised): 25 s on 4 vCPUs (Intel Xeon).", "PBEsol+U single point (20 atoms, 168 k-points, spin-polarised): 28 s on 16 vCPUs (AMD EPYC).", "PBEsol+U relaxation (20 atoms, 32 k-points, spin-polarised, 6 steps): 34 s on 16 vCPUs (Intel Xeon).", "PBEsol+U single point with band energies, 3 runs (20 atoms, 168 k-points, spin-polarised): from 42 s (bands at 15 k-points) to 62 s (bands at 146 k-points) on 16 vCPUs, summing to 2.6 min.", "PBEsol+U DFPT permittivity and Born charges with their ground state (20 atoms, 60 k-points, further k-points of its own for the field's response, spin-polarised): 1.9 min on 16 vCPUs (AMD EPYC).", "phono3py and FourPhonon, phonon Boltzmann transport with three-phonon scattering and randomly sampled four-phonon processes, after a fit of force constants to given forces (10 atoms, 729 three-phonon q-points): 13 min on 16 vCPUs (AMD EPYC).", "Together these used 28 vCPU-hours."]}}